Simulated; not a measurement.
{"formula": "YbAcS3", "space_group": "Cmcm", "property": "refractive index and optical absorption", "method": {"name": "r²SCAN by independent particles, moved to HSE06's gap, without excitons, local fields, phonons or spin–orbit coupling", "program": "dft", "known_error": "In our test on PbTe, whose gap spin–orbit coupling nearly closes, this method falsely made it a solar cell of 28% efficiency."}, "notes": ["Spin–orbit coupling, which is left out, splits a partly filled f shell, and may change the gap and this spectrum markedly.", "The onsets share the error of HSE06's gap. We have no test on such magnets, and in our tests on 44 magnetic insulators of 3d metals HSE06 missed the measured gap by 0.7 eV on average.", "The remaining notes are on the crystal's structure and ground state.", "r²SCAN binds trivalent Yb too weakly, by about 0.6 eV for each Yb atom beyond its usual error, and divalent YbCl₂ by 0.4, in our tests against measurement. It also puts Yb's filled 4f levels too high, which narrows the gap of a compound of divalent Yb or closes it.", "Beside the open 4f shell of trivalent Ce, Eu or Yb, the gap in r²SCAN usually opens at the 4f levels, and was 4 to 8 times too narrow in our tests on five oxides.", "r²SCAN can choose the wrong magnetic order, or give one to a crystal that really has none."], "caution": "Some of these results are doubtful; see the notes after them.", "structure": {"cell": {"a": 4.046, "b": 12.727, "c": 9.756}, "sites": [["Yb", "4a", 0, 0, 0], ["Ac", "4c", 0, 0.2545, 0.25], ["S", "4c", 0, 0.9245, 0.25], ["S", "8f", 0, 0.3606, 0.5592]], "relaxed_in": "r²SCAN", "starting_structure": "a guess, made by putting other elements into another crystal's structure, and relaxing or resizing it with learned potentials"}, "values": {"refractive_index_at_long_wavelengths": 2.71, "electronic_permittivity": 7.36, "refractive_index_at_589_nm": 3.21, "refractive_index_at_589_nm_by_polarisation": {"along a": 2.85, "along b": 3.81, "along c": 3.02}, "birefringence_at_long_wavelengths": 0.064, "birefringence_at_589_nm": 1.032, "abbe_number": null, "onset_of_direct_absorption_at_1_per_μm_eV": 1.84, "onset_above_band_gap_eV": 0.04, "onset_of_direct_absorption_at_10_per_μm_eV": 1.96, "direct_absorption_at_589_nm_per_μm": 46, "efficiency_of_an_ideal_solar_cell_0.5_μm_thick_by_direct_absorption_percent": 25.3}, "ground_state": {"method": "r²SCAN", "program": "dft", "energy_above_hull_meV_per_atom": 8, "magnetic_order": "antiferromagnetic"}, "notes_on_the_results": {"notes": ["Spin–orbit coupling takes much of r²SCAN's gap, so this spectrum, which lacks it, may be far from the real one.", "Every transition is moved up by 1.61 eV, which makes the least direct gap 1.84 eV, as in HSE06. The band gap in HSE06 is 1.80 eV, and without phonons nothing is absorbed between the two.", "The transition across r²SCAN's least direct gap is weak: its Kane energy 2|p|²/m is 0.01 eV, as a mean over polarisations (0.00 along a, 0.00 along b and 0.04 along c). No transition at that point up to 3.0 eV higher has a mean Kane energy of 1 eV.", "Some polarisation reaches 1 per μm at 1.84 eV, and at 1.94 eV all of them do, a spread of 0.10 eV. By axis, it is first reached at 1.90 eV along a, 1.94 eV along b and 1.84 eV along c.", "Up to 9 eV, the mean ε₂, smoothed by 0.1 eV, has peaks of 14 at 2.1 eV and 9.7 at 8.1 eV.", "Light of 589 nm lies above the direct gap, so the index there is the real part of a complex one, which we haven't tested and which can change fast with the wavelength. The mean index doesn't rise from 656 nm to 486, where it is 4.03 and 1.60, so it has no Abbe number.", "Sunlight (AM1.5G) offers 19.5 mA/cm² above the band gap of 1.80 eV, of which a film 500 nm thick on a mirror, with no reflection at its front, absorbs 18.3. With only the radiative loss of a perfect absorber with that gap, a film's efficiency would be 25.3%. That is as uncertain as the absorption near the edge.", "The shift exceeds the gap that it corrects, so the strength of the absorption near the edge is uncertain. Where that absorption is strong, the index is uncertain too, even at long wavelengths. In a magnet one shift for all transitions is crude, and those within an ion's own shell, which colour many such crystals, are missing. r²SCAN misplaces the f levels of Yb, so the transitions from or to them are unreliable.", "The order of its spins splits polarisations that the given structure makes alike, so the spread of the onsets is unsure, and the birefringence may owe something to that order."]}, "run_times": {"this_property": ["HSE06 single point with band energies (20 atoms, 8 k-points, bands at 4 k-points, spin-polarised): 7.4 min on 32 vCPUs (AMD EPYC).", "r²SCAN single point with independent-particle optics, 2 runs (20 atoms, 192 k-points, spin-polarised): 2.7 min (1 k-point for the optics, 94 empty bands) and 1.8 h (160 empty bands, k·p interpolation between the k-points) on 16 vCPUs.", "Together these used 33 vCPU-hours."]}}